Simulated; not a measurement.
{"formula": "CaBiO2(NO3)", "space_group": "Imm2", "property": "Bader charges", "method": {"name": "r²SCAN+rVV10, with Bader's analysis of the density", "program": "our DFT code", "known_error": "In our tests on over 100 crystals, our DFT code's and VASP's mean charges of an element differed by 0.01 e in the median, and by about 0.3 e at most, in perchlorates, where our DFT code's match a calculation with all the electrons."}, "notes": ["Sites are numbered by element in the order of the structure's list, and are given only where an element's atoms differ by 0.05 e or more.", "A Bader charge is not an oxidation state: in a salt it's usually smaller, and in an alloy it also counts how the atoms share the space.", "Our own script averages the atoms' charges, and gives any maximum of the density on a bond between two like atoms of a non-metal or metalloid to those atoms.", "The values leave out spin–orbit coupling.", "The remaining notes are on the crystal's structure and ground state.", "Without spin–orbit coupling, a wide gap in r²SCAN+rVV10 of an oxide of Bi is typically within about 10% of the measured edge of absorption.", "With spin–orbit coupling a gap in r²SCAN+rVV10 is usually too narrow, so it needn't be nearer the real one than the gap without."], "structure": {"cell": {"a": 3.641, "b": 4.434, "c": 14.381}, "sites": [["Ca", "2a", 0, 0, 0], ["Bi", "2a", 0, 0, 0.3545], ["N", "2a", 0, 0, 0.6715], ["O", "2a", 0, 0, 0.5828], ["O", "2b", 0, 0.5, 0.4095], ["O", "2b", 0, 0.5, 0.9381], ["O", "4d", 0, 0.2426, 0.7134]], "relaxed_in": "r²SCAN+rVV10", "starting_structure": "a calculated one from the Alexandria database"}, "values": {"mean_charges_e": {"Ca": 1.61, "Bi": 1.93, "N": 0.88, "O": -0.89}, "charges_of_unlike_sites_e": {"O1": -0.66, "O2": -1.34, "O3": -1.27, "O4": -0.58}, "mean_basin_volumes_Å3": {"Ca": 14.4, "Bi": 19.5, "N": 6.2, "O": 15.1}}, "ground_state": {"method": "r²SCAN+rVV10", "program": "our DFT code", "energy_above_hull_meV_per_atom": 119, "magnetic_order": "none"}, "run_times": {"this_property": ["Our DFT code, r²SCAN+rVV10 single point with Bader charges (8 atoms, 336 k-points): 23 s on 4 vCPUs (AMD EPYC)."]}}